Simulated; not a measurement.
{"formula": "Ag2Al2TeS3", "space_group": "C2", "property": "Pockels effect", "method": {"name": "r²SCAN perturbation theory for χ⁽²⁾, the Raman tensors, the Born charges and the vibrations at Γ, in a clamped cell at 0 K and at low optical frequency", "program": "The DFT code for χ⁽²⁾, the Raman tensors and the refractive indices for the vibrations, the Born charges and the clamped permittivity for the crystal's structure, with our own scripts for combining those by Veithen, Gonze and Ghosez's formula", "known_error": "In our tests on ten bulk crystals with gaps over 1.5 eV in r²SCAN, a main entry was typically 16% from the measured one and 0.6 to 1.3 times it, but three or four times off against films of AlN and GaN, and other entries were rougher."}, "notes": ["r is in Voigt's notation, with x along a, y along b and z normal to both. Symmetry gives the entries that aren't listed, and all change sign in the inverted crystal.", "Each largest value is over all polarisations of the light and directions of the field. The field's sense, which isn't given, is the one that makes r positive, and its parts' signs follow that.", "A field E changes the refractive index n by −n³rE/2.", "The electrons' and the ions' parts are given for the six largest entries only.", "The values leave out spin–orbit coupling.", "The remaining notes are on the crystal's structure and ground state.", "r²SCAN puts Cu's and Ag's filled d levels too high, so such a compound's gap is typically 0.6 to 1.1 eV too narrow, and can close."], "values": {"largest_r_pm_per_V": 3.62, "largest_n3r_pm_per_V": 52.7, "largest_n3r_over_the_permittivity_along_the_field_pm_per_V": 6.13, "of_the_largest_r": {"light_polarised": "at θ = 42° from z and φ = 60° from x", "field": "at θ = 49° from z and φ = 63° from x", "electrons_part_pm_per_V": 1.99, "ions_part_pm_per_V": 1.63, "clamped_permittivity_along_the_field": 8.61, "vibrations_that_give_most": [{"frequency_cm-1": 102, "part_pm_per_V": 0.39, "kinetic_energy": "59% on Ag, 17% on S, 13% on Al and 11% on Te"}, {"frequency_cm-1": 214, "part_pm_per_V": 0.29, "kinetic_energy": "86% on S"}, {"frequency_cm-1": 67, "part_pm_per_V": 0.22, "kinetic_energy": "49% on Ag, 25% on Te and 15% on Al"}]}, "r_pm_per_V": {"r32": 2.33, "r43": 2.1, "r52": 1.78, "r41": 1.58, "r63": 1.49, "r22": 1.02, "r12": -0.76, "r61": -0.32}, "electrons_parts_pm_per_V": {"r32": 1.07, "r43": 1.1, "r52": 0.89, "r41": 0.85, "r63": 0.93, "r22": 0.77}, "ions_parts_pm_per_V": {"r32": 1.27, "r43": 1.0, "r52": 0.88, "r41": 0.73, "r63": 0.56, "r22": 0.25}, "refractive_indices_for_light_polarised": {"at θ = 83° from z and φ = 0° from x": 2.384, "along b": 2.426, "at θ = 7° from z and φ = 180° from x": 2.475}}, "structure": {"cell": {"a": 12.043, "b": 5.796, "c": 6.028, "beta": 117.45}, "sites": [["Ag", "4c", 0.1412, 0, 0.8708], ["Al", "4c", 0.1313, 0.544, 0.3967], ["Te", "2a", 0, 0.3008, 0], ["S", "2b", 0, 0.7446, 0.5], ["S", "4c", 0.2496, 0.2874, 0.6989]], "relaxed_in": "r²SCAN", "starting_structure": "a calculated one from the Open Quantum Materials Database"}, "ground_state": {"method": "r²SCAN", "program": "dft", "energy_above_hull_meV_per_atom": 49, "magnetic_order": "none"}, "notes_on_the_results": {"notes": ["The electrons' response keeps r²SCAN's own gap, which is about 2.1 eV on its k-mesh, though a mesh can miss the band edges. The cell is clamped, as above its acoustic resonances, so the part that a piezoelectric strain adds is left out.", "The product n³r is largest for about the same light and field as r.", "The ratio of n³r to the clamped permittivity along the field is largest for about the same light and field as r.", "The structure was relaxed with older ones. The vibrations and the Born charges have the older ones too."]}, "run_times": {"this_property": ["r²SCAN DFPT Γ-point phonons, permittivity and Born charges with their ground state (8 atoms, 96 k-points, further k-points of its own for the field's response): 30 s on 16 vCPUs (AMD EPYC).", "r²SCAN DFPT Raman tensors and χ⁽²⁾ with their ground state (8 atoms, 4×4×4 k-mesh, further k-points of its own for the field's response): 3.9 min on 16 vCPUs (Intel Xeon).", "Together these used 70 vCPU-minutes."]}}